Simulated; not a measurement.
{"formula": "Na2LiPt2O6", "space_group": "C2/m", "property": "magnetic ground state among collinear orders", "method": {"name": "r²SCAN", "program": "dft", "known_error": "On oxides and halides that come out as metals without a U in our tests, it told rightly whether a magnet has a net moment or is an antiferromagnet in 25 of 44, and gave moments to 32 of 38 that have no magnetic order. Its competing phases and elements may have used any of our builds. Put on one zero, their energies agreed within 0.13 meV per atom in nine of ten, but about one magnetic run in fifty ended in another state."}, "notes": ["The moments are spins alone, and a site's is that within a sphere whose radius is about 0.4 of its atom's shortest bond.", "A label such as O1 counts that element's sites, in the structure's order.", "The values with spin–orbit coupling rest on a further run, with no atom moved and the spins started along c. All the others leave it out.", "Without a U, r²SCAN can turn an insulating oxide or halide with moments into a metal.", "r²SCAN can give a metal moments that are too large, or that the real one lacks, and can choose the wrong order."], "caution": "Some of these results are doubtful; see the notes after them.", "structure": {"cell": {"a": 5.19, "b": 9.286, "c": 5.573, "beta": 106.67}, "sites": [["Na", "4g", 0, 0.1578, 0], ["Li", "2c", 0, 0, 0.5], ["Pt", "4h", 0, 0.3365, 0.5], ["O", "4i", 0.2862, 0, 0.3037], ["O", "8j", 0.2332, 0.1794, 0.697]], "relaxed_in": "r²SCAN", "starting_structure": "a calculated one from the Alexandria database"}, "values": {"magnetic_order": "ferromagnetic", "kind_of_order_is_decided_in_this_method": false, "net_moment_μB_per_formula_unit": 0.96, "magnetisation_T": 0.087, "site_moments_μB": {"Pt": 0.16, "O1": 0.12, "O2": 0.07}, "spin_polarisation_at_fermi_level_percent": -84, "with_spin_orbit": {"sizes_of_spin_moments_μB": {"Pt": 0.0}, "net_spin_moment_μB_per_formula_unit": 0.0}, "without_it_on_the_same_k_points": {"sizes_of_spin_moments_μB": {"Pt": 0.16}, "net_spin_moment_μB_per_formula_unit": 0.97}, "list_of_orders": [{"order": "parallel spins", "energy_meV_per_magnetic_atom": 0}, {"order": "spins opposed in all of the Pt–Pt pairs at 5.57 Å", "energy_meV_per_magnetic_atom": 2.4}, {"order": "no moments", "energy_meV_per_magnetic_atom": 8.0}]}, "ground_state": {"method": "r²SCAN", "program": "dft", "energy_above_hull_meV_per_atom": 26}, "notes_on_the_results": {"notes": ["By their coarse meshes of k-points, the list's energies can be several meV off.", "The polarisation is averaged over about 0.1 eV, and is negative since it favours the minority spin.", "The magnetic order is undecided, since the lowest states are too close to rank with confidence. One of them has opposed spins and no net moment, and the values are for another.", "No state is clearly lower than this one, of those found from 13 collinear starts. The list's distances and energies, per Pt, are from rougher runs with fewer k-points, on the structure relaxed from parallel spins. With the full k-points, and relaxed only where that promised a gain, the best other state lies 2.3 meV per Pt higher. One rougher run, whose opposed spins are slight within the atomic spheres, ended 2.1 meV per Pt above parallel spins, and isn't counted among the other states.", "The ground state's Fermi level lies about 0.5 eV below a gap of about 2.0 eV, with 1 hole between them for every 11 atoms. The majority spin has a gap of 2.40 eV, with the Fermi level within 0.05 eV of its lower edge.", "Its states at the Fermi level have no value with spin–orbit coupling, since the ground state and the further runs with it and without it don't all have the same net moment, which may or may not be the coupling's doing.", "The moments vanish in a run with spin–orbit coupling, so the magnetic order that is given may exist only without it."]}}